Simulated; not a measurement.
{"series": "The ions of GePhX3, in the gas", "what_changes": "the ligand X", "about": "These values are gathered from the members' own records, and the series may have further members that aren't given here. A pair of members is compared in the methods that have both. The methods disagree on it if two put it in opposite orders, each by more than any stated margin, and it's otherwise too close to tell if one is within that margin. Signs are counted likewise. A percentage is null where the mean size is within the margin. Agreement between methods doesn't show that they're right.", "quantities": [{"quantity": "the vertical ionisation energy, in eV", "methods_and_checks": ["Single points in PySCF, in a triple-zeta basis with diffuse functions (quadruple zeta for CCSD(T)), on ωB97X-D3(BJ) structures, with a shared spin–orbit shift and, unless the value is vertical, zero-point energy. A member may never have been made. The check that follows covers only the members that are marked as within it. On 58 measured vertical ionisation energies of main-group molecules (all closed-shell, and mostly halides, hydrides and organics), ωB97M-V is off by a mean of 0.14 eV (1.3%), which passes the limit of 3% that was set beforehand, as do its trends."], "members": [{"member": "GeH3Ph (X = H)", "ωB97M-V": 9.15, "PBE0-D3(BJ)": 9.06, "r²SCAN-D4": 8.99, "B2GP-PLYP-D3(BJ)": 9.21, "CCSD(T)": 9.3}, {"member": "GePhCl3 (X = Cl)", "ωB97M-V": 9.72, "PBE0-D3(BJ)": 9.67, "r²SCAN-D4": 9.53, "B2GP-PLYP-D3(BJ)": 9.79}], "agreement": {"margin": 0.05, "all methods": {"on_each_member's_sign": {"agree": 2, "disagree": 0}, "on_each_pair's_order": {"agree": 1, "disagree": 0}}, "PBE0-D3(BJ) against ωB97M-V": {"on_each_member's_sign": {"agree": 2, "disagree": 0}, "on_each_pair's_order": {"agree": 1, "disagree": 0}, "mean_difference": -0.07, "mean_absolute_difference_as_percent_of_the_mean_size": 0.7, "mean_absolute_difference_in_changes_between_members_as_percent_of_their_mean_size": 7.0}, "r²SCAN-D4 against ωB97M-V": {"on_each_member's_sign": {"agree": 2, "disagree": 0}, "on_each_pair's_order": {"agree": 1, "disagree": 0}, "mean_difference": -0.175, "mean_absolute_difference_as_percent_of_the_mean_size": 1.9, "mean_absolute_difference_in_changes_between_members_as_percent_of_their_mean_size": 5.3}, "B2GP-PLYP-D3(BJ) against ωB97M-V": {"on_each_member's_sign": {"agree": 2, "disagree": 0}, "on_each_pair's_order": {"agree": 1, "disagree": 0}, "mean_difference": 0.065, "mean_absolute_difference_as_percent_of_the_mean_size": 0.7, "mean_absolute_difference_in_changes_between_members_as_percent_of_their_mean_size": 1.8}}}, {"quantity": "the adiabatic ionisation energy, in eV", "methods_and_checks": ["Single points in PySCF, in a triple-zeta basis with diffuse functions (quadruple zeta for CCSD(T)), on ωB97X-D3(BJ) structures, with a shared spin–orbit shift and, unless the value is vertical, zero-point energy. A member may never have been made. Each ion has the lowest form that any start reached. Other isomers weren't searched for, and may lie lower. The check that follows covers only the members that are marked as within it. On 34 measured adiabatic ionisation energies of main-group molecules (mostly small hydrides, halides and alkyls, and none of Ga, In, Sn or Zn), ωB97M-V is off by a mean of 0.16 eV (1.6%), which passes the limit of 3% that was set beforehand, as do its trends."], "members": [{"member": "GeH3Ph (X = H)", "ωB97M-V": 8.9, "PBE0-D3(BJ)": 8.85, "r²SCAN-D4": 8.79, "B2GP-PLYP-D3(BJ)": 8.97, "CCSD(T)": 9.05}, {"member": "GePhCl3 (X = Cl)", "ωB97M-V": 9.42, "PBE0-D3(BJ)": 9.38, "r²SCAN-D4": 9.31, "B2GP-PLYP-D3(BJ)": 9.49}], "agreement": {"margin": 0.05, "all methods": {"on_each_member's_sign": {"agree": 2, "disagree": 0}, "on_each_pair's_order": {"agree": 1, "disagree": 0}}, "PBE0-D3(BJ) against ωB97M-V": {"on_each_member's_sign": {"agree": 2, "disagree": 0}, "on_each_pair's_order": {"agree": 1, "disagree": 0}, "mean_difference": -0.045, "mean_absolute_difference_as_percent_of_the_mean_size": 0.5, "mean_absolute_difference_in_changes_between_members_as_percent_of_their_mean_size": 1.9}, "r²SCAN-D4 against ωB97M-V": {"on_each_member's_sign": {"agree": 2, "disagree": 0}, "on_each_pair's_order": {"agree": 1, "disagree": 0}, "mean_difference": -0.11, "mean_absolute_difference_as_percent_of_the_mean_size": 1.2, "mean_absolute_difference_in_changes_between_members_as_percent_of_their_mean_size": 0.0}, "B2GP-PLYP-D3(BJ) against ωB97M-V": {"on_each_member's_sign": {"agree": 2, "disagree": 0}, "on_each_pair's_order": {"agree": 1, "disagree": 0}, "mean_difference": 0.07, "mean_absolute_difference_as_percent_of_the_mean_size": 0.8, "mean_absolute_difference_in_changes_between_members_as_percent_of_their_mean_size": 0.0}}}, {"quantity": "the peak of the total cross section for ionisation by electrons, in Å²", "methods_and_checks": ["The binary-encounter-Bethe (BEB) model, on PySCF's Hartree–Fock orbitals with its threshold moved to DFT's ionisation energy, or on G₀W₀'s levels from ωB97X-D3(BJ). Both have core potentials beyond Ne. On 13 measured peak cross sections of main-group molecules (etchants, CO2 and halides of Si, Ga, Ge and Sn), BEB on Hartree–Fock's levels is off by a mean of 1.54 Å² (20.6%), and it misses the limits that were set beforehand (20% in values, 50% in their differences, and 85% of those with the right sign). On those 13, BEB on G₀W₀'s levels is off by 22.7%, and misses the limits too. On 7 more (alcohols, oxides of nitrogen and C2H2), which are too few to judge, the two are off by 12.5% and 20.6%, or 16.1% and 19.5% with a rough value for SiMe4."], "members": [{"member": "GeH3Ph (X = H)", "BEB on Hartree–Fock's levels": 16.8, "BEB on G₀W₀'s levels": 18.7}, {"member": "GePhCl3 (X = Cl)", "BEB on Hartree–Fock's levels": 23.3, "BEB on G₀W₀'s levels": 26.5}], "agreement": {"BEB on G₀W₀'s levels against BEB on Hartree–Fock's levels": {"on_each_member's_sign": {"agree": 2, "disagree": 0}, "on_each_pair's_order": {"agree": 1, "disagree": 0}, "mean_difference": 2.55, "mean_absolute_difference_as_percent_of_the_mean_size": 12.7, "mean_absolute_difference_in_changes_between_members_as_percent_of_their_mean_size": 20.0}}}, {"quantity": "the mean static electronic polarisability, in Å³", "methods_and_checks": ["ωB97M-V without its VV10 term, in PySCF, with all electrons in x2c-TZVPPall and diffuse functions. The polarisability is the electronic part alone, from the dipole in small static fields. The check that follows covers only the members that are marked as within it. On 16 measured polarisabilities (of hydrides, halides, three metallocenes and OsO4), ωB97M-V is off by a mean of 0.31 Å³ (3.6%), which passes the limit of 6% that was set beforehand, as do its trends."], "members": [{"member": "GeH3Ph (X = H)", "ωB97M-V": 15.2}, {"member": "GePhCl3 (X = Cl)", "ωB97M-V": 20.8}]}]}